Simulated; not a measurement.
{"formula": "MgF2·2H2O", "space_group": "C2/m", "property": "spin–orbit splittings at the band edges", "method": {"name": "r²SCAN with spin–orbit coupling", "program": "dft", "known_error": "In our tests on 11 semiconductors with no atom heavier than tellurium, r²SCAN's split-off energies were typically 5% under the measured ones (in Carrier and Wei, arXiv:cond-mat/0403409), while its gaps are usually too narrow, and its spin splittings have had only one test against measurement (Sakano et al., arXiv:1205.3005)."}, "notes": ["The bands, and so the gap, were made self-consistent with spin–orbit coupling, with no atom moved.", "The crystal has an inversion, which with time reversal keeps every level twofold, so no band's spins are split.", "The remaining notes are on the crystal's structure and ground state.", "The gap in r²SCAN+rVV10 is typically 20 to 30% too narrow, by our tests."], "values": {"r²SCAN_gap_without_the_coupling_eV": 6.37, "r²SCAN_gap_with_the_coupling_eV": 6.37, "valence_top_at": "Γ", "conduction_bottom_at": "Γ", "valence_spin_splitting_meV": 0, "valence_spin_splitting_coefficient_α_eV_Å": 0, "conduction_spin_splitting_meV": 0, "conduction_spin_splitting_coefficient_α_eV_Å": 0}, "structure": {"cell": {"a": 6.287, "b": 7.692, "c": 3.034, "beta": 101.51}, "sites": [["Mg", "2a", 0, 0, 0], ["O", "4g", 0, 0.265, 0], ["H", "8j", 0.1046, 0.3404, 0.1908], ["F", "4i", 0.2129, 0, 0.5782]], "relaxed_in": "r²SCAN+rVV10", "starting_structure": "a calculated one, made by putting other elements into a structure from the Materials Project or the Crystallography Open Database and relaxing it with the learned potential PET-OMat"}, "ground_state": {"method": "r²SCAN+rVV10", "program": "dft", "energy_above_hull_meV_per_atom": 13, "magnetic_order": "none"}, "notes_on_the_results": {"notes": ["Without the coupling, neither edge is a threefold level that lies clear of the other bands, so no split-off energy is given."]}, "run_times": {"this_property": ["r²SCAN single point, 2 runs (9 atoms): 4 s (135 k-points) and 13 s (588 k-points) on 4 vCPUs (Intel Xeon).", "r²SCAN single point with band energies, 2 runs (9 atoms, 135 k-points): 4 s (bands at 21 k-points) and 16 s (bands at 261 k-points) on 4 vCPUs (Intel Xeon).", "r²SCAN+SOC single point with band energies (9 atoms, 135 k-points, with a search for the band edges over many further k-points): 6 s on 16 vCPUs (Intel Xeon).", "Together these used 4.1 vCPU-minutes."]}}